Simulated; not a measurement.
{"formula": "BaNH", "space_group": "Cmcm", "property": "spin–orbit splittings at the band edges", "method": {"name": "r²SCAN with spin–orbit coupling", "program": "dft", "known_error": "In our tests on 11 semiconductors with no atom heavier than tellurium, r²SCAN's split-off energies were typically 5% under the measured ones (in Carrier and Wei, arXiv:cond-mat/0403409), while its gaps are usually too narrow, and its spin splittings have had only one test against measurement (Sakano et al., arXiv:1205.3005)."}, "notes": ["The bands, and so the gap, were made self-consistent with spin–orbit coupling, with no atom moved.", "The crystal has an inversion, which with time reversal keeps every level twofold, so no band's spins are split.", "Coordinates of k are in the reciprocal axes of the conventional cell.", "The remaining notes are on the crystal's structure and ground state.", "The gap in r²SCAN is typically 20 to 30% too narrow, by our tests."], "values": {"r²SCAN_gap_without_the_coupling_eV": 1.68, "r²SCAN_gap_with_the_coupling_eV": 1.67, "valence_top_at": "zone-boundary point k = (0, 1, 0)", "conduction_bottom_at": "Γ", "valence_spin_splitting_meV": 0, "valence_spin_splitting_coefficient_α_eV_Å": 0, "conduction_spin_splitting_meV": 0, "conduction_spin_splitting_coefficient_α_eV_Å": 0}, "structure": {"cell": {"a": 5.613, "b": 6.575, "c": 5.922}, "sites": [["Ba", "4c", 0, 0.1957, 0.25], ["N", "4c", 0, 0.8095, 0.25], ["H", "4c", 0, 0.6517, 0.25]], "relaxed_in": "r²SCAN", "starting_structure": "a calculated one from the Alexandria database"}, "ground_state": {"method": "r²SCAN", "program": "dft", "energy_above_hull_meV_per_atom": 0, "magnetic_order": "none"}, "notes_on_the_results": {"notes": ["Without the coupling, neither edge is a threefold level that lies clear of the other bands, so no split-off energy is given."]}, "run_times": {"this_property": ["r²SCAN+SOC single point with band energies (6 atoms, 96 k-points, with a search for the band edges over many further k-points): 8 s on 16 vCPUs (Intel Xeon)."]}}